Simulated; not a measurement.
{"formula": "YNiP", "space_group": "P6_3/mmc", "property": "shifts of the vibrations at Γ with pressure", "method": {"name": "harmonic modes at Γ, from force constants by perturbation theory in r²SCAN, in cells with 2% less and more volume, with the shape and atoms relaxed", "program": "The DFT code, with our own scripts for the modes and their slopes", "known_error": "In our only test on a metal, Sb, the slope was nearly twice the measured one, while in 14 insulators without moments, half of 62 measured slopes, all under 10 cm⁻¹ per GPa, were met within 0.4."}, "notes": ["A Grüneisen parameter is −d ln ν/d ln V, and a slope is that times the frequency over the bulk modulus, both at zero pressure and 0 K.", "In our tests, two codes' Grüneisen parameters differed by up to 0.15 for lines above 170 cm⁻¹, and mostly by up to 0.4 for those from 90 to 150, and none under 90 was compared. For a line near 90 cm⁻¹ that pressure softens fast, they were −5.9 and −4.4.", "In our tests on 20 non-magnetic metals in r²SCAN, 1.5 times the k-points along each axis changed the highest line's Grüneisen parameter by 3% or less in 18, and by 10 and 14% in the other two.", "The k-points can move a metal's low modes far: in our tests a denser mesh raised one by half in one metal, and made a large imaginary one real in another."], "caution": "Some of these results are doubtful; see the notes after them.", "structure": {"cell": {"a": 3.87, "c": 15.585}, "sites": [["Y", "2a", 0, 0, 0], ["Y", "2b", 0, 0, 0.25], ["Ni", "4f", "1/3", "2/3", 0.128], ["P", "4f", "1/3", "2/3", 0.6231]], "relaxed_in": "r²SCAN", "starting_structure": "a calculated one from the Materials Project"}, "values": {"highest_mode_slope_cm-1_per_GPa": 4.5, "highest_mode_gruneisen_parameter": 1.65, "least_gruneisen_parameter_of_modes_from_50_cm-1": 0.1, "modes": [{"frequency_cm-1": 71, "symmetry": "E2g", "allowed_in": "Raman", "gruneisen_parameter": 2.1, "slope_cm-1_per_GPa": 1.2, "kinetic_energy_and_motion": "Y 51%, Ni 33%, P 15%"}, {"frequency_cm-1": 72, "symmetry": "E2u", "allowed_in": "neither Raman nor infrared", "gruneisen_parameter": 2.0, "slope_cm-1_per_GPa": 1.1, "kinetic_energy_and_motion": "Y 49%, Ni 34%, P 17%"}, {"frequency_cm-1": 94, "symmetry": "B2u", "allowed_in": "neither Raman nor infrared", "gruneisen_parameter": 0.1, "slope_cm-1_per_GPa": 0.1, "kinetic_energy_and_motion": "Ni 68%, Y 30%"}, {"frequency_cm-1": 105, "symmetry": "B1g", "allowed_in": "neither Raman nor infrared", "gruneisen_parameter": 1.7, "slope_cm-1_per_GPa": 1.4, "kinetic_energy_and_motion": "Y 52%, Ni 39%"}, {"frequency_cm-1": 125, "symmetry": "E1u", "allowed_in": "infrared", "gruneisen_parameter": 2.1, "slope_cm-1_per_GPa": 2.0, "kinetic_energy_and_motion": "Y 100%"}, {"frequency_cm-1": 126, "symmetry": "E1g", "allowed_in": "Raman", "gruneisen_parameter": 2.1, "slope_cm-1_per_GPa": 2.1, "kinetic_energy_and_motion": "Ni 72%, P 28%"}, {"frequency_cm-1": 138, "symmetry": "A1g", "allowed_in": "Raman", "gruneisen_parameter": 0.2, "slope_cm-1_per_GPa": 0.3, "kinetic_energy_and_motion": "Ni 98%"}, {"frequency_cm-1": 144, "symmetry": "B2u", "allowed_in": "neither Raman nor infrared", "gruneisen_parameter": 0.6, "slope_cm-1_per_GPa": 0.7, "kinetic_energy_and_motion": "Y 49%, Ni 29%, P 22%"}, {"frequency_cm-1": 149, "symmetry": "A2u", "allowed_in": "infrared", "gruneisen_parameter": 1.4, "slope_cm-1_per_GPa": 1.7, "kinetic_energy_and_motion": "Ni 67%, Y 29%"}, {"frequency_cm-1": 153, "symmetry": "E2g", "allowed_in": "Raman", "gruneisen_parameter": 2.1, "slope_cm-1_per_GPa": 2.5, "kinetic_energy_and_motion": "Y 49%, Ni 39%"}, {"frequency_cm-1": 158, "symmetry": "B1g", "allowed_in": "neither Raman nor infrared", "gruneisen_parameter": 1.4, "slope_cm-1_per_GPa": 1.7, "kinetic_energy_and_motion": "Ni 61%, Y 31%"}, {"frequency_cm-1": 161, "symmetry": "E2u", "allowed_in": "neither Raman nor infrared", "gruneisen_parameter": 2.2, "slope_cm-1_per_GPa": 2.7, "kinetic_energy_and_motion": "Y 51%, Ni 39%"}, {"frequency_cm-1": 167, "symmetry": "E1u", "allowed_in": "infrared", "gruneisen_parameter": 2.2, "slope_cm-1_per_GPa": 2.9, "kinetic_energy_and_motion": "Y 50%, Ni 40%"}, {"frequency_cm-1": 174, "symmetry": "A2u", "allowed_in": "infrared", "gruneisen_parameter": 1.3, "slope_cm-1_per_GPa": 1.8, "kinetic_energy_and_motion": "Y 100%"}, {"frequency_cm-1": 240, "symmetry": "A2u", "allowed_in": "infrared", "gruneisen_parameter": 1.51, "slope_cm-1_per_GPa": 2.8, "kinetic_energy_and_motion": "P 78%, Y 22%"}, {"frequency_cm-1": 245, "symmetry": "B2u", "allowed_in": "neither Raman nor infrared", "gruneisen_parameter": 1.7, "slope_cm-1_per_GPa": 3.2, "kinetic_energy_and_motion": "P 76%, Y 21%"}, {"frequency_cm-1": 248, "symmetry": "A1g", "allowed_in": "Raman", "gruneisen_parameter": 1.37, "slope_cm-1_per_GPa": 2.6, "kinetic_energy_and_motion": "P 98%"}, {"frequency_cm-1": 251, "symmetry": "B1g", "allowed_in": "neither Raman nor infrared", "gruneisen_parameter": 1.61, "slope_cm-1_per_GPa": 3.2, "kinetic_energy_and_motion": "P 82%, Y 18%"}, {"frequency_cm-1": 347, "symmetry": "E1g", "allowed_in": "Raman", "gruneisen_parameter": 1.67, "slope_cm-1_per_GPa": 4.5, "kinetic_energy_and_motion": "P 72%, Ni 28%; stretches Ni–P"}, {"frequency_cm-1": 348, "symmetry": "E2u", "allowed_in": "neither Raman nor infrared", "gruneisen_parameter": 1.62, "slope_cm-1_per_GPa": 4.4, "kinetic_energy_and_motion": "P 73%, Ni 27%; stretches Ni–P"}, {"frequency_cm-1": 350, "symmetry": "E2g", "allowed_in": "Raman", "gruneisen_parameter": 1.63, "slope_cm-1_per_GPa": 4.5, "kinetic_energy_and_motion": "P 72%, Ni 27%; stretches Ni–P"}, {"frequency_cm-1": 350, "symmetry": "E1u", "allowed_in": "infrared", "gruneisen_parameter": 1.65, "slope_cm-1_per_GPa": 4.5, "kinetic_energy_and_motion": "P 73%, Ni 27%; stretches Ni–P"}], "bulk_modulus_GPa": 128, "percent_change_of_axes_for_1_percent_of_volume": {"a": 0.23, "c": 0.54}}, "ground_state": {"method": "r²SCAN", "program": "dft", "energy_above_hull_meV_per_atom": 0, "magnetic_order": "none"}, "notes_on_the_results": {"notes": ["If it's really a metal, free electrons largely hide the infrared lines.", "A separate calculation of its harmonic spectrum, by frozen waves, found no imaginary mode at its own wavevectors."]}, "run_times": {"this_property": ["r²SCAN relaxation in a fixed cell, 5 runs (12 atoms, 676 k-points): from 10 s (1 step) to 22 s (4 steps) on 16 vCPUs (AMD EPYC), summing to 80 s.", "r²SCAN DFPT Γ-point phonons with their ground state, 3 runs (12 atoms, 676 k-points): 12 min each on 16 vCPUs (AMD EPYC), summing to 36 min.", "Together these used 10 vCPU-hours."]}}